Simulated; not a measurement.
{"formula": "AgC2N3", "space_group": "Pnma", "property": "surface energy and band edges", "of": {"face": "(0 1 0)", "termination": "AgC2N3, with AgC2N3 at 1.70 Å beneath it as cut"}, "method": {"name": "r²SCAN+rVV10 on a slab, with HSE06 for the band edges that are marked so", "program": "dft", "known_error": "In our tests on ten faces, ionisation energies were on average 0.4 eV off in HSE06 and 0.8 in r²SCAN, and up to 1.1 and 1.7 too low (MgO), and seven faces' affinities 0.3 and 0.4 eV off on average, and up to 0.9 and 1.2; the surface energy is untested."}, "notes": ["The band edges are the crystal's own, and leave out the face's states in the gap.", "Layers, chains or molecules can stay where the learned potential left them, with forces under the limit, so the outer atoms' moves are unsure.", "The cut breaks only long contacts, 8.3 Ag–N (2.91 to 2.93 Å) per nm², for the two new faces together.", "The slab is bare and stoichiometric. A learned potential (PET-OMat) chose its cut and starting positions, from which r²SCAN+rVV10 relaxed it, with its middle held. A reconstruction may have been missed.", "The remaining notes are on the crystal's structure and ground state.", "The gap in r²SCAN+rVV10 is typically 20 to 30% too narrow, by our tests."], "caution": "The crystal's structure or ground state is in some doubt; see the notes after the results.", "values": {"surface_energy_J_per_m2": 0.19, "ionisation_energy_eV": 6.35, "electron_affinity_eV": 2.58, "ionisation_energy_hse06_eV": 6.89, "electron_affinity_hse06_eV": 2.2, "gap_at_face_eV": 3.66, "filled_surface_states_above_valence_top_eV": 0.1, "tensile_surface_stress_averaged_over_directions_N_per_m": 0.1, "outer_atoms_move_out_from_slab_middle_A": {"Ag": -0.11, "C": -0.05, "N": {"least": -0.25, "greatest": 0.09}}}, "structure": {"cell": {"a": 16.017, "b": 3.399, "c": 6.049}, "sites": [["Ag", "4c", 0.0815, 0.25, 0.103], ["C", "4c", 0.2753, 0.25, 0.9806], ["C", "4c", 0.4109, 0.25, 0.1092], ["N", "4c", 0.2025, 0.25, 0.972], ["N", "4c", 0.3553, 0.25, 0.9564], ["N", "4c", 0.4675, 0.25, 0.2307]], "relaxed_in": "r²SCAN+rVV10", "starting_structure": "a calculated one from the Materials Project", "slab": {"atoms": 144, "thickness_A": 20.4, "surface_cell": {"a": 6.05, "b": 16.02, "gamma": 90.0}}}, "ground_state": {"method": "r²SCAN+rVV10", "program": "dft", "energy_above_hull_meV_per_atom": 423, "magnetic_order": "none"}, "notes_on_the_results": {"notes": ["The remaining notes are on the crystal's structure and ground state.", "Another structure of this formula, one from the Materials Project in space group P3_121, lies 11 meV per atom below the crystal."]}, "run_times": {"this_property": ["The learned potential PET-OMat, first guess at the structure, which DFT may not use (24 atoms): 15 s on 4 vCPUs (AMD EPYC).", "The learned potential PET-OMat, screening and relaxations of candidate slabs, 3 runs (at most 128 atoms): from 3.9 min (1 face) to 15 min (12 faces) on 16 vCPUs (AMD EPYC), summing to 23 min.", "r²SCAN+rVV10 relaxation in a fixed cell, 6 runs (cell with vacuum): from 18 s (72 atoms, 5 k-points, 5 steps) to 64 s (144 atoms, 3 k-points, 8 steps) on 16 vCPUs (AMD EPYC), summing to 4.1 min.", "r²SCAN+rVV10 single point, 9 runs (cell with vacuum): from 9 s (48 atoms, 4 k-points) to 61 s (144 atoms, 8 k-points) on 16 vCPUs (AMD EPYC), summing to 4.3 min.", "r²SCAN+rVV10 single point, 3 runs (24 atoms): from 21 s (48 k-points) to 25 s (54 k-points) on 4 vCPUs (AMD EPYC), summing to 70 s.", "r²SCAN+rVV10 single point with band energies, 3 runs (cell with vacuum): from 52 s (72 atoms, 12 k-points, bands at 23 k-points) to 2.4 min (144 atoms, 8 k-points, bands at 14 k-points) on 16 vCPUs (AMD EPYC), summing to 5.6 min.", "r²SCAN+rVV10 single point with band energies, 2 runs (24 atoms, bands at 1 k-point): 10 s (18 k-points) and 14 s (24 k-points) on 4 vCPUs (AMD EPYC).", "HSE06 single point with band energies (24 atoms, 18 k-points, bands at 6 k-points): 18 s on 16 vCPUs (AMD EPYC).", "HSE06 single point, 3 runs (cell with vacuum): from 43 s (48 atoms, 4 k-points) to 1.8 min (96 atoms, 2 k-points) on 16 vCPUs (AMD EPYC), summing to 4.0 min.", "Together these used 11 vCPU-hours.", "These runs were for 3 cuts of its faces together."]}}